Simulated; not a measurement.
{"formula": "CaAuIn", "space_group": "P-62m", "property": "plasma frequency and Fermi velocity", "method": {"name": "r²SCAN", "program": "The DFT code and BoltzTraP2 26.3.1", "known_error": "In our tests on 28 metals, its plasma frequencies missed the measured ones by 13% in the median and were mostly too high, most of all in the magnets Fe and FeSn, at 1.7 and 2.6 times the measured."}, "notes": ["BoltzTraP2 interpolated the bands from 228 irreducible k-points. The sums over the Fermi surface are at 300 K, without spin–orbit coupling. The plasma frequency is Drude's, unscreened. All electrons are taken to have one mean free path λ, which isn't calculated. Correlations that make electrons heavier are left out."], "values": {"plasma_frequency_eV": 4.45, "rms_fermi_velocity_1e5_m_per_s": 5.8, "resistivity_times_mean_free_path_1e-16_ohm_m2": 16.2, "lowest_plasma_frequency_eV": 4.01, "highest_plasma_frequency_eV": 5.22, "resistivity_times_mean_free_path_along_best_axis_1e-16_ohm_m2": 12.4, "resistivity_times_mean_free_path_along_worst_axis_1e-16_ohm_m2": 19.1}, "structure": {"cell": {"a": 7.756, "c": 4.102}, "sites": [["Ca", "3f", 0.4057, 0, 0], ["Au", "1a", 0, 0, 0], ["Au", "2d", "1/3", "2/3", 0.5], ["In", "3g", 0.743, 0, 0.5]], "relaxed_in": "r²SCAN", "starting_structure": "a calculated one from the Open Quantum Materials Database"}, "ground_state": {"method": "r²SCAN", "program": "dft", "energy_above_hull_meV_per_atom": 10, "magnetic_order": "none"}, "notes_on_the_results": {"notes": ["The plasma frequency is 4.01 eV in the ab plane and 5.22 along c, with a root mean square of 4.45. On their own k-mesh, these sums have 0.53 states per eV and atom at the Fermi level.", "The resistivity times λ is 19.1 × 10⁻¹⁶ Ω m² in the ab plane and 12.4 along c, with a harmonic mean of 16.2.", "The remaining notes are on the crystal's structure and ground state.", "The crystal lies 10 meV per atom above another structure of this formula, a measured one (COD 1510059) in space group Pnma."]}, "run_times": {"this_property": ["r²SCAN single point with band energies (9 atoms, 250 k-points, bands at 42 k-points): 31 s on 4 vCPUs (AMD EPYC).", "r²SCAN single point with band energies, 4 runs (9 atoms, 250 k-points): from 15 s (bands at 228 k-points) to 30 s (bands at 320 k-points) on 16 vCPUs, summing to 85 s.", "BoltzTraP2, band interpolation and Boltzmann transport, 3 runs (9 atoms, 6 bands): from 12 s (42 irreducible k-points) to 13 s (108 irreducible k-points) on 4 vCPUs (AMD EPYC), summing to 37 s.", "Together these used 27 vCPU-minutes."]}}